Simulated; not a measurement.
{"property": "capture of carriers at a defect's level", "host": "wurtzite AlN", "formula": "AlN", "space_group": "P6_3mc", "defect": "Mg on a site of Al next to Mg on a site of Al", "symbol": "Mg_Al–Mg_Al", "level": "(-1/-2)", "series": ["Capture at the levels of Mg_Al–Mg_Al in wurtzite AlN", "Capture at the (-1/-2) level of Mg_Al in wurtzite AlN, alone and with a neighbouring defect"], "method": "Every value is calculated by DFT, and not measured, in our plane-wave PAW DFT code. Each is under its method's name: the screened hybrid HSE06; DD-r²SCAN, which is r²SCAN with a share of 1/ε∞ = 0.236 of unscreened exact exchange; the middle-range hybrid HISS; or plain r²SCAN, whose gap is too narrow. The cell has 160 sites, on r²SCAN's lattice, with one mean-value k-point and smooth cutoffs centred on 480 eV (HSE06 and HISS) and 510 eV (DD-r²SCAN and r²SCAN). Each charge's start came from a search of many sites, shapes and spins in r²SCAN and HSE06, on an earlier build. HSE06 relaxed those starts. To find two states that a downhill path joins, one charge's structure is then given the other charge and relaxed. Each method relaxed both states at those spins, and followed each along the line through the minima, with closed shells kept unpolarised. Lower electronic states were searched for at both minima's structures, and not at the other points. The points take a looser SCF tolerance than the default, which moved a test's energy by under 0.2 meV. Where the carrier leaves its orbital on the defect, the difference of the two curves is extended as a straight line. Levels have Kumagai and Oba's correction (Phys. Rev. B 89, 195205), and count from that method's own band edges. The ions beyond the cell are added, as a second vibration that a point charge displaces, to the relaxation energies, Huang–Rhys factors, light, barriers and cross-sections. Cross-sections follow Alkauskas, Yan and Van de Walle (Phys. Rev. B 90, 075202), on each method's anharmonic curves. All take HSE06's electron–phonon coupling with the bands within 26 meV of the edge, uncorrected for the cell's charge, and a point charge's Sommerfeld factor at HSE06's harmonic mean mass. That analysis is by our own code. There is no spin–orbit coupling, dispersion term, vibrational entropy or narrowing of the gap by vibrations.", "lab_check": {"result": "This kind missed most of the marks that were set before it was compared with measurements. Only its levels passed. The figures are HSE06's, mostly for Si, Ge and GaN, and no gate oxide or silicon nitride was checked.", "levels": "Passed in HSE06 and DD-r²SCAN, and missed in the other two. 55 of 57 were found, and missed by 0.13 eV on average (10% of the gap), and by up to 0.67. DD-r²SCAN's missed by 0.13, HISS's by 0.18 and r²SCAN's by 0.28. Differences within a host missed by 0.14 eV, which is 90% of their mean size, though those over 0.2 eV had the right sign in 93% of pairs. The only three in oxides (Ga₂O₃ and ZnO) were all about 0.4 eV too shallow (34 to 71% of their depth). HSE06's gaps of GaN and AlN are 8% too narrow, and the other hybrids' 5 to 16% too wide. Oxides' gaps may be further off.", "relaxation_energies": "Missed. 20 were too large by 0.17 eV on average (53% of the measured mean), as an offset and not a factor, and the other hybrids' were larger still. In GaN about 0.07 eV of that comes from how the measured ones are defined. Changes within a host were good to 28%, and those over 0.1 eV had the right sign in 96% of pairs. Ten phonon energies were 37% too low, largely as they leave out the ions beyond the cell.", "light": "Missed. All 16 energies were too low, by 0.45 eV on average (17%; DD-r²SCAN's missed by 12% and HISS's by 11%) and by up to 1.3 in ZnO, though changes over 0.2 eV within a host all had the right sign. Ten widths in GaN were within 11% on average, but their order was unreliable.", "cross_sections": "Missed badly. 30 of 44 got a value. The 16 that release under three times their relaxation energy were off by a median factor of 10, and by up to 10⁵. The other 14 were off by a median factor of about 6,000, and by up to 10¹⁰ or more, nearly all too low, as were all 7 at attractive centres.", "barriers": "Missed. The cross-sections' own had a value for only 11, which missed by 0.02 eV on average, or as much as their size. Of the 16 classical barriers on the curves, 8 were under 0.1 eV, and the rest were 0.12 to 2.3 eV. So a high barrier or a small cross-section here doesn't show that the real capture is slow."}, "known_error": "A random sample, of 69 levels of 25 defects, was repeated in HSE06 in a cell about twice as large, at one k-point. In gaps over 2 eV the levels moved by 0.3% of the gap on average, the relaxation energies by 1.5% of their mean and the barriers by 5% of theirs. In narrower gaps those were 1.3%, 7% and 27%, the last mostly in a few cases. Cross-sections typically moved under twofold, but at worst by over 10⁵ (in Ge). By the later, fuller set of those repeats, about one in nine distances between the minima, and one in seven Huang–Rhys factors, moved by 10% or more. Searching 26 crossings in all coordinates changed their barriers by about 20% of their mean, and lowered 5 by over 0.1 eV. In a small cell, VASP's HSE06 repeated 172 sums of the two relaxation energies to 0.3% of their mean in the wider gaps, and to 0.5% in the narrower. In one more it ended in another electronic state, and was 55% higher. A barrier that rests on an extended curve is rough. Searching 61 defects again, with three times the random moves, found a lower state at 7 of their 183 stable charges (4%).", "definitions": "Q is the mass-weighted distance along the straight line from the higher charge's minimum (x = 0) to the lower's (x = 1). A charge's relaxation energy is its energy at the other's structure above its own minimum. Its phonon energy is from the cell's curvature along Q about that minimum, and its Huang–Rhys factor counts the phonons in its relaxation. A barrier on the curves is the least classical energy at which the two states meet, with the carrier at its band's edge. Tunnelling or a crossing off the line can make a real activation energy far lower, and a repulsive centre's field adds to it. Marcus's is (released − λ)²/4λ, for the mean relaxation energy λ, where the two are within twofold. A capture is inverted if it releases more than the final charge's relaxation energy. Light's energies are vertical ones, between the level and that band's edge. They're given where they lie in the gap and both charges keep the carrier on the defect, and don't show that it glows. A width is at half height, for a Gaussian. It takes one vibration along the line for all those in the cell, and so is narrower than they would give wherever soft and stiff ones both take part. A cross-section is for direct capture by many phonons alone, into one final structure, and is the coefficient over √(3kT/m), with the density-of-states mass. It leaves out capture through excited or hydrogen-like states, other vibrations, Auger capture and light, so a real one can be far larger. The carrier is taken to be in its band, though many oxides trap holes by themselves. A host's atom between the sites, with an empty site beside it, has sometimes just swung aside by about 1 Å, with its bonds whole. A small v is a vacancy.", "notes_with_values_in_HSE06_unless_they_name_another_method": ["Some of these results are doubtful; see the notes after them."], "band_gap_eV": {"HSE06": 5.59, "DD-r²SCAN": 6.65, "HISS": 6.62, "r²SCAN": 4.91}, "level_above_valence_band_eV": {"HSE06": 1.57, "DD-r²SCAN": 2.1, "HISS": 2.03, "r²SCAN": 1.13}, "distance_between_the_minima_u½Å": {"HSE06": 1.15, "DD-r²SCAN": 1.2, "HISS": 1.24, "r²SCAN": 0.98}, "longest_move_of_an_atom_Å": {"HSE06": 0.11, "DD-r²SCAN": 0.12, "HISS": 0.13, "r²SCAN": 0.08}, "part_of_each_relaxation_energy_from_ions_beyond_the_cell_eV": 0.2, "states": [{"charge": -1, "net_spin_μB": 1, "structure_in_HSE06": "One Mg lies on a 4-fold site of Al, with 4 N at 2.00 to 2.06 Å. One Mg lies on a 4-fold site of Al, with 4 N at 1.99 to 2.14 Å. Those two atoms are 3.11 Å apart.", "relaxation_energy_eV": {"HSE06": 0.65, "DD-r²SCAN": 0.76, "HISS": 0.84, "r²SCAN": 0.47}, "phonon_energy_meV": {"HSE06": 54, "DD-r²SCAN": 57, "HISS": 58, "r²SCAN": 51}, "Huang_Rhys_factor": {"HSE06": 10.0, "DD-r²SCAN": 12.0, "HISS": 13.0, "r²SCAN": 7.0}}, {"charge": -2, "net_spin_μB": 0, "structure_in_HSE06": "One Mg lies on a 4-fold site of Al, with 4 N at 1.98 to 2.06 Å. One Mg lies on a 4-fold site of Al, with 4 N at 2.01 to 2.04 Å. Those two atoms are 3.06 Å apart.", "relaxation_energy_eV": {"HSE06": 0.78, "DD-r²SCAN": 0.87, "HISS": 0.93, "r²SCAN": 0.63}, "phonon_energy_meV": {"HSE06": 62, "DD-r²SCAN": 64, "HISS": 65, "r²SCAN": 62}, "Huang_Rhys_factor": {"HSE06": 11.0, "DD-r²SCAN": 12.0, "HISS": 13.0, "r²SCAN": 8.7}}], "electron_capture": {"reaction": "Mg_Al–Mg_Al(-1) + e⁻ → Mg_Al–Mg_Al(-2)", "centre": "repulsive", "energy_released_eV": {"HSE06": 4.02, "DD-r²SCAN": 4.55, "HISS": 4.59, "r²SCAN": 3.78}, "barrier_on_the_curves_eV": {"HSE06": "over 2.5", "DD-r²SCAN": "over 2.5", "HISS": "over 2.5", "r²SCAN": "over 2.5"}, "Marcus's_barrier_eV": {"HSE06": "over 2.5", "DD-r²SCAN": "over 2.5", "HISS": "over 2.5", "r²SCAN": "over 2.5"}, "emitted_light_eV": {"HSE06": 3.24, "DD-r²SCAN": 3.68, "HISS": 3.66, "r²SCAN": 3.15}, "its_width_at_0_K_eV": {"HSE06": 0.58, "DD-r²SCAN": 0.6, "HISS": 0.62, "r²SCAN": 0.54}, "absorbed_light_that_frees_the_carrier_eV": {"HSE06": 4.67, "DD-r²SCAN": 5.3, "HISS": 5.43, "r²SCAN": 4.25}, "doubts_on_the_cross_section": "In HSE06 the capture releases over three times its relaxation energy, where one vibration gives far too little, and other routes usually take over.", "direct_multiphonon_cross_section_at_300_K_cm²": {"HSE06": "under 1e-24", "DD-r²SCAN": "under 1e-24", "HISS": "under 1e-24", "r²SCAN": "under 1e-24"}, "in_HSE06": {"coupling_eV_per_u½Å": 0.008, "coupling_taken_at": "Mg_Al–Mg_Al(-2)", "Sommerfeld_factor_at_300_K": 0.0077}}, "hole_capture": {"reaction": "Mg_Al–Mg_Al(-2) + h⁺ → Mg_Al–Mg_Al(-1)", "centre": "attractive", "energy_released_eV": {"HSE06": 1.57, "DD-r²SCAN": 2.1, "HISS": 2.03, "r²SCAN": 1.13}, "barrier_rests_on_an_extended_curve_in": "HSE06, DD-r²SCAN, HISS and r²SCAN", "barrier_on_the_curves_eV": {"HSE06": "0.4 to 0.6, by where the extension begins", "DD-r²SCAN": "0.7 to 1.2, by where the extension begins", "HISS": "0.5 to 0.7, by where the extension begins"}, "Marcus's_barrier_eV": {"HSE06": 0.26, "DD-r²SCAN": 0.51, "HISS": 0.37, "r²SCAN": 0.15}, "emitted_light_eV": {"HSE06": 0.92, "DD-r²SCAN": 1.34, "HISS": 1.19, "r²SCAN": 0.66}, "its_width_at_0_K_eV": {"HSE06": 0.48, "DD-r²SCAN": 0.52, "HISS": 0.56, "r²SCAN": 0.42}, "absorbed_light_that_frees_the_carrier_eV": {"HSE06": 2.35, "DD-r²SCAN": 2.97, "HISS": 2.96, "r²SCAN": 1.76}, "doubts_on_the_cross_section": "An attractive centre often captures much faster through its hydrogen-like states.", "direct_multiphonon_cross_section_at_300_K_cm²": {"r²SCAN": 1.6e-14}, "in_HSE06": {"coupling_eV_per_u½Å": 0.094, "coupling_taken_at": "Mg_Al–Mg_Al(-1)", "Sommerfeld_factor_at_300_K": 32.0}}, "agreement_between_methods": {"the_level_lies": {"in the gap's lower half": "HSE06, DD-r²SCAN, HISS and r²SCAN"}, "the_electron's_capture_is": {"inverted": "HSE06, DD-r²SCAN, HISS and r²SCAN"}, "the_hole's_capture_is": {"inverted": "HSE06, DD-r²SCAN, HISS and r²SCAN"}, "range_of_λ_among_the_hybrids_as_percent_of_its_mean": 21}, "atoms_in_HSE06": {"orbital_that_takes_the_carrier": "By Löwdin's projections at x = 0.5 and one k-point, which can make like atoms differ, it has 60% on N7 (mostly p) and 9% on N6 (mostly p), and 3% on the half of the atoms that is furthest from the defect.", "bonds_and_near_distances_that_change_most_Å_from_-1_to_-2": ["N7–Mg2 2.138 → 2.007", "N7–Mg1 2.065 → 1.981", "N7–Al1 1.865 → 1.798", "Al2–N7 1.864 → 1.798", "N1–Mg2 1.990 → 2.036", "N3–Mg1 1.997 → 2.032"], "columns": "atom | place at x = 0, in Å from the defect's middle | move to x = 1, in Å | moments at x = 0 and 1, in μB | Bader charges likewise", "nearest_atoms": ["Mg1 | -0.79 -0.46 1.26 | 0.06 0.03 0.05 | 0.02 0.00 | 1.68 1.68", "Mg2 | 0.79 0.46 -1.26 | 0.04 0.02 0.10 | 0.03 0.00 | 1.68 1.68", "N1 | -0.87 -0.51 -1.77 | 0.02 0.01 -0.01 | 0.00 0.00 | -2.47 -2.47", "N2 | -2.41 0.55 0.68 | 0.01 -0.01 0.01 | 0.00 0.00 | -2.47 -2.47", "N3 | -0.73 -2.37 0.68 | 0.00 0.01 0.01 | 0.00 0.00 | -2.47 -2.47", "N4 | 2.48 -0.49 -1.77 | 0.01 -0.01 -0.03 | 0.04 0.00 | -2.44 -2.47", "N5 | 0.82 2.40 -1.77 | 0.00 0.01 -0.03 | 0.03 0.00 | -2.44 -2.47", "N6 | -0.71 -0.41 3.32 | -0.03 -0.02 0.06 | 0.07 0.00 | -2.42 -2.47", "N7 | 0.96 0.56 0.87 | -0.03 -0.02 -0.03 | 0.62 0.00 | -1.86 -2.44", "Al1 | 0.84 2.36 1.35 | 0.00 -0.09 -0.02 | 0.02 0.00 | 2.48 2.48", "Al2 | 2.46 -0.45 1.35 | -0.07 0.05 -0.02 | 0.02 0.00 | 2.48 2.48"]}, "curves_in_HSE06": {"columns": "x | Q in u½Å | the cell's energy in eV above its own minimum, of Mg_Al–Mg_Al(-1) | of Mg_Al–Mg_Al(-2). Brackets mark a point that the curve leaves out, as one charge's electrons are changing their state there or before it, and a dash one that wasn't obtained.", "points": ["-2.41 | -2.76 | 2.589 | 5.904", "-1.75 | -2.01 | 1.392 | 3.984", "-1.13 | -1.30 | 0.596 | 2.487", "-0.55 | -0.63 | 0.141 | 1.352", "0.00 | 0.00 | 0.000 | 0.580", "0.25 | 0.29 | 0.029 | 0.331", "0.50 | 0.57 | 0.116 | 0.149", "0.75 | 0.86 | 0.258 | 0.038", "1.00 | 1.15 | 0.449 | 0.000", "1.48 | 1.70 | (0.914) | 0.147", "1.97 | 2.26 | (1.481) | 0.610", "2.46 | 2.82 | – | 1.411", "2.95 | 3.39 | – | 2.613"]}, "host_crystal": {"primitive_cell_Å": ["3.1071 0.0000 0.0000", "-1.5536 2.6908 0.0000", "0.0000 0.0000 4.9789"], "supercell_matrix": [[-4, 0, 0], [1, -2, 2], [2, 5, 0]], "nearest_image_Å": 12.4, "means_over_directions_in_r²SCAN": {"optical_permittivity": 4.24, "static_permittivity": 8.23, "mean_longitudinal_optical_phonon_meV": 113}, "masses_of_one_band_and_valley_in_HSE06": {"electron": {"density_of_states": 0.3, "harmonic_mean": 0.3}, "hole": {"density_of_states": 1.6, "harmonic_mean": 0.64}}}, "notes_on_the_results": {"notes_with_values_in_HSE06_unless_they_name_another_method": ["In the search for starts this pair at -2 lay above its separated parts at every Fermi level, so there it isn't bound, and would last only while they can't move.", "In HSE06, DD-r²SCAN and HISS the range of the hole's barrier includes an extension from a point at which two orbitals seem to mix, which tends to be too high."]}, "run_times": ["HSE06 relaxation and search for lower electronic states in our DFT code, 3 runs (160 atoms): 17 to 19 s each on one H100.", "HSE06 in our DFT code: both charges' relaxations, the points of both curves, and the searches for lower electronic states (160 atoms): 118 s on one H100.", "HSE06 relaxation of the perfect supercell, and band edges in the primitive cell, in our DFT code (160 atoms): 16 s on one H200.", "HSE06 electron–phonon couplings with the band edges in our DFT code (160 atoms): 92 s on one H100.", "DD-r²SCAN in our DFT code: both charges' relaxations, the points of both curves, and the searches for lower electronic states (160 atoms): 201 s on one H100.", "DD-r²SCAN relaxation of the perfect supercell, and band edges in the primitive cell, in our DFT code (160 atoms): 17 s on one H200.", "HISS in our DFT code: both charges' relaxations, the points of both curves, and the searches for lower electronic states (160 atoms): 212 s on one H100.", "HISS relaxation of the perfect supercell, and band edges in the primitive cell, in our DFT code (160 atoms): 34 s on one H200.", "r²SCAN in our DFT code: both charges' relaxations, the points of both curves, and the searches for lower electronic states (160 atoms): 519 s on 32 vCPUs (AMD EPYC 9755).", "r²SCAN relaxation of the perfect supercell, and band edges in the primitive cell, in our DFT code (160 atoms): 12 s on one H200."]}